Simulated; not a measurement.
{"series": "Guests making the same hops into vacancies of amorphous Mo₃₆Si₁₈N₄₆: hop 2, between sites of Mo", "what_changes": "the guest", "about": "These values are gathered from the members' own records, and the series may have further members that aren't given here. A pair of members is compared in the methods that have both. The methods disagree on it if two put it in opposite orders, each by more than any stated margin, and it's otherwise too close to tell if one is within that margin. Signs are counted likewise. A percentage is null where the mean size is within the margin. Agreement between methods doesn't show that they're right.", "quantities": [{"quantity": "the energy of putting the guest on that site, against both elements, in eV", "methods_and_checks": ["Plane-wave PAW DFT, on paths that a learned potential proposed, in cells of 100 to 120 atoms that learned potentials quenched. The other methods are single points on them, and PBEsol's and RPBE's are scaled to their own volumes. This sort of host hasn't been checked. In metallic glasses, changes between guests in the main method's mean activation over the host's own atom missed those in measured activation energies of diffusion by 105% of their size. Sites differ, and one guest's barriers in one host scatter by a median 60% of their mean."], "members": [{"member": "Li"}, {"member": "Be"}, {"member": "B"}, {"member": "Na"}, {"member": "Mg"}, {"member": "Al"}, {"member": "Si"}, {"member": "P"}, {"member": "Ti"}, {"member": "V"}, {"member": "Cr"}, {"member": "Mn"}, {"member": "Fe"}, {"member": "Co"}, {"member": "Ni"}, {"member": "Cu"}, {"member": "Zn"}, {"member": "Ga"}, {"member": "Ge"}, {"member": "Y"}, {"member": "Zr"}, {"member": "Nb"}, {"member": "Ru"}, {"member": "Rh"}, {"member": "Pd"}, {"member": "Ag"}, {"member": "Sn"}, {"member": "Sb"}, {"member": "La"}, {"member": "Hf"}, {"member": "W"}, {"member": "Re"}, {"member": "Ir"}, {"member": "Pt"}, {"member": "Au"}, {"member": "Bi"}]}, {"quantity": "the guest's binding to the vacancy, positive where they attract, in eV", "methods_and_checks": ["Plane-wave PAW DFT, on paths that a learned potential proposed, in cells of 100 to 120 atoms that learned potentials quenched. The other methods are single points on them, and PBEsol's and RPBE's are scaled to their own volumes. This sort of host hasn't been checked. In metallic glasses, changes between guests in the main method's mean activation over the host's own atom missed those in measured activation energies of diffusion by 105% of their size. Sites differ, and one guest's barriers in one host scatter by a median 60% of their mean."]}, {"quantity": "the hop's barrier, in eV", "methods_and_checks": ["Plane-wave PAW DFT, on paths that a learned potential proposed, in cells of 100 to 120 atoms that learned potentials quenched. The other methods are single points on them, and PBEsol's and RPBE's are scaled to their own volumes. This sort of host hasn't been checked. In metallic glasses, changes between guests in the main method's mean activation over the host's own atom missed those in measured activation energies of diffusion by 105% of their size. Sites differ, and one guest's barriers in one host scatter by a median 60% of their mean."]}, {"quantity": "the energy of forming the vacancy beside the guest and making the hop, over that for the host's own atom, in eV", "methods_and_checks": ["Plane-wave PAW DFT, on paths that a learned potential proposed, in cells of 100 to 120 atoms that learned potentials quenched. The other methods are single points on them, and PBEsol's and RPBE's are scaled to their own volumes. This sort of host hasn't been checked. In metallic glasses, changes between guests in the main method's mean activation over the host's own atom missed those in measured activation energies of diffusion by 105% of their size. Sites differ, and one guest's barriers in one host scatter by a median 60% of their mean."]}]}